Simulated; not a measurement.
{"formula": "ZrRh5Ga4", "space_group": "P4/mmm", "property": "electric field gradients and quadrupole couplings", "method": {"name": "r²SCAN", "program": "dft", "known_error": "In our tests on 74 crystals, 83 quadrupole couplings of various elements lay typically 10% from the measured ones, and within 25% four times in five, though small ones can be far off."}, "notes": ["The gradients are for atoms at rest. Vzz is the tensor's principal value of largest size. A coupling is the size of eQVzz/h, for the isotope's tabulated quadrupole moment Q (Stone, IAEA, INDC(NDS)-0833, 2021). A site's number counts its element's sites in the structure's order."], "caution": "Some of these results are doubtful; see the notes after them.", "values": {"sites": {"Zr": {"Vzz_1e21_V_per_m2": -6.22, "asymmetry": 0.0, "isotope": "91Zr", "quadrupole_coupling_size_MHz": 26.5, "highest_NQR_line_MHz": 7.94}, "Rh1": {"Vzz_1e21_V_per_m2": -0.41, "asymmetry": 0.0}, "Rh2": {"Vzz_1e21_V_per_m2": -1.5, "asymmetry": 0.0}, "Rh3": {"Vzz_1e21_V_per_m2": -1.26, "asymmetry": 0.0}, "Ga1": {"Vzz_1e21_V_per_m2": -1.66, "asymmetry": 0.0, "Vzz_axis": "along c", "isotope": "69Ga", "quadrupole_coupling_size_MHz": 6.87, "highest_NQR_line_MHz": 3.43}, "Ga2": {"Vzz_1e21_V_per_m2": -0.02}}}, "structure": {"cell": {"a": 2.989, "c": 16.006}, "sites": [["Zr", "1a", 0, 0, 0], ["Rh", "1d", 0.5, 0.5, 0.5], ["Rh", "2h", 0.5, 0.5, 0.1227], ["Rh", "2h", 0.5, 0.5, 0.313], ["Ga", "2g", 0, 0, 0.2131], ["Ga", "2g", 0, 0, 0.4049]], "relaxed_in": "r²SCAN", "starting_structure": "a calculated one from the Alexandria database"}, "ground_state": {"method": "r²SCAN", "program": "dft", "energy_above_hull_meV_per_atom": 50, "magnetic_order": "none"}, "notes_on_the_results": {"notes": ["At Ga2, a coarser mesh of k-points changes the gradient by 36%.", "By Löwdin's projections, Ga1's p orbital along the axis of Vzz holds 0.80 electrons, and the two across it 0.72 each on average; Ga2's p orbital along the axis of Vzz holds 0.73 electrons, and the two across it 0.72 each on average. These counts move charge from anions to cations, so they compare only between sites with like neighbours, and to about 0.03 electron. In our tests an imbalance of under 0.2 electron followed the gradient poorly.", "At Zr, Rh1, Rh2 and Rh3, a coarser mesh of k-points may change the gradient by up to a quarter, or by 0.04 × 10²¹ V/m² where it is small.", "At Ga2 the asymmetry comes out as 0.00, with Vzz along c, and 69Ga's coupling and highest NQR line as 0.091 and 0.045 MHz. Only Vzz is given as a value, and it shows only that the gradient is near zero, since in a metal so small a one may be mostly the k-mesh's noise."]}, "run_times": {"this_property": ["r²SCAN single point with electric field gradients (10 atoms, 2,888 k-points): 17 s on 16 vCPUs (AMD EPYC).", "r²SCAN single point with electric field gradients (10 atoms, 1,350 k-points): 37 s on 4 vCPUs (AMD EPYC).", "r²SCAN single point (10 atoms, 576 k-points): 31 s on 4 vCPUs (AMD EPYC).", "Together these used 9.1 vCPU-minutes."]}}